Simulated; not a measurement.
{"formula": "CaGa4O7", "space_group": "C2/c", "property": "refractive index and optical absorption", "method": {"name": "r²SCAN by independent particles, moved to HSE06's gap, without excitons, local fields, phonons or spin–orbit coupling", "program": "dft", "known_error": "In our tests on 54 crystals with direct gaps over 1.2 eV, it missed the refractive index measured below the gap by 3% on average, while Abbe numbers were about a quarter too high, and absorption near the edge was often only half the measured."}, "notes": ["The remaining notes are on the crystal's structure and ground state.", "The gap in r²SCAN is typically 20 to 30% too narrow, by our tests."], "structure": {"cell": {"a": 13.112, "b": 9.119, "c": 5.617, "beta": 104.76}, "sites": [["Ca", "4e", 0, 0.2067, 0.25], ["Ga", "8f", 0.121, 0.4365, 0.7447], ["Ga", "8f", 0.16, 0.0853, 0.8135], ["O", "4e", 0, 0.4641, 0.25], ["O", "8f", 0.1136, 0.2499, 0.6355], ["O", "8f", 0.1141, 0.0659, 0.0936], ["O", "8f", 0.1929, 0.4384, 0.08]], "relaxed_in": "r²SCAN", "starting_structure": "a measured one from the Crystallography Open Database"}, "values": {"refractive_index_at_long_wavelengths": 1.72, "electronic_permittivity": 2.97, "refractive_index_at_589_nm": 1.75, "refractive_index_at_589_nm_by_polarisation": {"at 6° from a": 1.73, "along b": 1.75, "nearly perpendicular to the ab plane": 1.76}, "birefringence_at_long_wavelengths": 0.031, "birefringence_at_589_nm": 0.032, "abbe_number": 42, "onset_of_direct_absorption_at_1_per_μm_eV": 4.63, "onset_above_band_gap_eV": 0.15, "onset_of_direct_absorption_at_10_per_μm_eV": 5.53, "direct_absorption_at_589_nm_per_μm": 0, "efficiency_of_an_ideal_solar_cell_0.5_μm_thick_by_direct_absorption_percent": 0.0}, "ground_state": {"method": "r²SCAN", "program": "dft", "energy_above_hull_meV_per_atom": 0, "magnetic_order": "none"}, "notes_on_the_results": {"notes": ["Every transition is moved up by 1.15 eV, which makes the least direct gap 4.48 eV, as in HSE06. That is also its band gap.", "The transition across r²SCAN's least direct gap, at Γ, is allowed: its Kane energy 2|p|²/m is 1.0 eV, as a mean over polarisations.", "Some polarisation reaches 1 per μm at 4.50 eV, and at 4.99 eV all of them do, a spread of 0.49 eV.", "Up to 11 eV, the mean ε₂, smoothed, has a peak of 3.0 at 10.0 eV.", "The onsets share the error of HSE06's gap. In our tests on crystals other than halides to which it gave 4 to 6 eV, HSE06 missed 14 measured band gaps by 0.4 eV on average, nearly always too narrow, and 28 edges of absorption by as much, either way."]}, "run_times": {"this_property": ["HSE06 single point with band energies (24 atoms, 24 k-points, bands at 1 k-point): 2.5 min on 16 vCPUs (Intel Xeon).", "r²SCAN single point with independent-particle optics, 2 runs (24 atoms, 60 k-points): 25 s (1 k-point for the optics, 48 empty bands) and 12 min (81 empty bands) on 4 vCPUs (Intel Xeon).", "Together these used 89 vCPU-minutes."]}}